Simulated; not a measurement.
{"formula": "YRhC2", "space_group": "Amm2", "property": "plasma frequency and Fermi velocity", "method": {"name": "r²SCAN", "program": "The DFT code and BoltzTraP2 26.3.1", "known_error": "In our tests on 28 metals, its plasma frequencies missed the measured ones by 13% in the median and were mostly too high, most of all in the magnets Fe and FeSn, at 1.7 and 2.6 times the measured."}, "notes": ["BoltzTraP2 interpolated the bands from 622 irreducible k-points. The sums over the Fermi surface are at 300 K, without spin–orbit coupling. The plasma frequency is Drude's, unscreened. All electrons are taken to have one mean free path λ, which isn't calculated. Correlations that make electrons heavier are left out."], "structure": {"cell": {"a": 3.521, "b": 4.666, "c": 6.495}, "sites": [["Y", "2a", 0, 0, 0], ["Rh", "2b", 0.5, 0, 0.3758], ["C", "4e", 0.5, 0.144, 0.6872]], "relaxed_in": "r²SCAN", "starting_structure": "a calculated one from the Alexandria database"}, "values": {"plasma_frequency_eV": 2.49, "rms_fermi_velocity_1e5_m_per_s": 4.14, "resistivity_times_mean_free_path_1e-16_ohm_m2": 34.2, "lowest_plasma_frequency_eV": 2.17, "highest_plasma_frequency_eV": 3.02, "resistivity_times_mean_free_path_along_best_axis_1e-16_ohm_m2": 23.0, "resistivity_times_mean_free_path_along_worst_axis_1e-16_ohm_m2": 48.3}, "ground_state": {"method": "r²SCAN", "program": "dft", "energy_above_hull_meV_per_atom": 13, "magnetic_order": "none"}, "notes_on_the_results": {"notes": ["The plasma frequency is 3.02 eV along a, 2.19 along b and 2.17 along c, with a root mean square of 2.49. On their own k-mesh, these sums have 0.18 states per eV and atom at the Fermi level.", "The resistivity times λ is 23.0 × 10⁻¹⁶ Ω m² along a, 42.3 along b and 48.3 along c, with a harmonic mean of 34.2."]}, "run_times": {"this_property": ["r²SCAN single point with band energies, 3 runs (4 atoms, 768 k-points): from 6 s (bands at 234 k-points) to 16 s (bands at 622 k-points) on 4 vCPUs (AMD EPYC), summing to 36 s.", "BoltzTraP2, band interpolation and Boltzmann transport, 2 runs (4 atoms, 2 bands): 3 s (234 irreducible k-points) and 4 s (622 irreducible k-points) on 4 vCPUs (AMD EPYC).", "Together these used 2.9 vCPU-minutes."]}}